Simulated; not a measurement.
{"formula": "Ti10Ge3Si3", "space_group": "P-62m", "property": "relaxed structure and formation energy", "method": {"name": "r²SCAN", "program": "dft", "known_error": "On alloys and other crystals with few anions or none in our tests, it missed measured formation enthalpies by 0.05 eV per atom and volumes by 1.5% on average. Its competing phases and elements may have used any of our builds. Put on one zero, their energies agreed within 0.13 meV per atom in nine of ten, but about one magnetic run in fifty ended in another state."}, "notes": ["A learned potential took the relaxation's first steps, and DFT finished it. No distortion of lower symmetry was looked for, except any that an order of spins or orbitals brings, so the crystal may be unstable against one.", "The hull is built from a list of measured and predicted phases of these elements, in the same method. Most of those were relaxed by a learned potential and then loosely by DFT, which in a few left the potential's cell as it was.", "In our tests the cohesive energies of 22 transition metals missed by 0.4 eV per atom on average, and a compound carries its elements' errors in proportion.", "The states at the Fermi level are averaged over about 0.1 eV.", "A label such as Ti1 counts that element's sites, in the structure's order.", "The formation energy is relative to ω-Ti (lower in r²SCAN than its usual form), diamond Ge and diamond Si.", "Our list of phases has no other structure of this formula, so none was compared."], "values": {"formation_energy_eV_per_atom": -0.774, "energy_above_hull_meV_per_atom": 2, "cohesive_energy_eV_per_atom": 5.3, "band_gap_eV": 0.0, "states_at_fermi_level_per_eV_per_atom": 0.51, "unenhanced_sommerfeld_coefficient_mJ_per_K2_per_mol_of_atoms": 1.21, "density_g_per_cm3": 5.17, "volume_Å3_per_atom": 15.68, "magnetic_order": "none", "dimensions_of_bonding": 3, "is_polar": false, "nearest_neighbours_Å": {"Ti–Ti": 2.54, "Ti–Si": 2.56, "Ti–Ge": 2.58}, "neighbours": {"Ti1": "3 Ge (2 at 2.58 and 1 at 2.68 Å), 2 Si at 2.78 Å and 10 Ti (4 at 3.15, 4 at 3.19 and 2 at 3.25 Å)", "Ti2": "3 Si (2 at 2.56 and 1 at 2.70 Å), 2 Ge at 2.78 Å and 10 Ti (4 at 3.13, 4 at 3.19 and 2 at 3.26 Å)", "Ti3": "8 Ti (2 at 2.54 to 2.61 and 6 at 3.13 to 3.15 Å), 3 Si at 2.64 Å and 3 Ge at 2.65 Å", "Ge": "9 Ti at 2.58 to 2.78 Å and 2 Si at 3.06 Å", "Si": "9 Ti at 2.56 to 2.78 Å and 2 Ge at 3.06 Å"}, "lowest_mixture_of_other_formulas": [{"formula": "Ti5Ge3", "space_group": "P6_3/mcm", "share_of_atoms": 0.5, "formation_energy_eV_per_atom": -0.75, "structure_is_from": "the Materials Project"}, {"formula": "Ti5Si3", "space_group": "P6_3/mcm", "share_of_atoms": 0.5, "formation_energy_eV_per_atom": -0.802, "structure_is_from": "the Materials Project"}], "energy_above_that_mixture_meV_per_atom": 2}, "structure": {"cell": {"a": 7.496, "c": 5.155}, "sites": [["Ti", "3f", 0.2503, 0, 0], ["Ti", "3g", 0.7486, 0, 0.5], ["Ti", "4h", "1/3", "2/3", 0.2534], ["Ge", "3f", 0.6083, 0, 0], ["Si", "3g", 0.389, 0, 0.5]], "relaxed_in": "r²SCAN", "before_relaxation": {"source": "a calculated one from the Alexandria database", "space_group": "P-62m", "cell": {"a": 7.525, "c": 5.167}, "sites": [["Ti", "3f", 0.25, 0, 0], ["Ti", "3g", 0.7486, 0, 0.5], ["Ti", "4h", "1/3", "2/3", 0.2535], ["Ge", "3f", 0.6081, 0, 0], ["Si", "3g", 0.3892, 0, 0.5]]}}, "notes_on_the_results": {"notes": ["The relaxed crystal is itself among the listed phases, one from Alexandria.", "No lower state came from starting with parallel or opposed spins."]}, "run_times": {"relaxation_and_ground_state": ["The learned potential PET-MAD, first guess at the structure, which DFT may not use (16 atoms): 12 s on 4 vCPUs (Intel Xeon).", "r²SCAN single point, 7 runs (16 atoms): from 15 s (200 k-points, light settings) to 46 s (490 k-points) on 4 vCPUs (AMD EPYC), summing to 3.5 min.", "r²SCAN single point, 5 runs (spin-polarised, light settings): from 10 s (16 atoms, 175 k-points) to 44 s (32 atoms, 100 k-points) on 16 vCPUs (AMD EPYC), summing to 2.0 min.", "r²SCAN relaxation (16 atoms, 175 k-points, 5 steps): 10 s on 16 vCPUs (AMD EPYC).", "r²SCAN single point with band energies (16 atoms, 216 k-points, bands at 104 k-points): 18 s on 16 vCPUs (AMD EPYC).", "Together these used 54 vCPU-minutes."]}}